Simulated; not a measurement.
{"formula": "InAlO3", "space_group": "P6_3/mmc", "property": "point defect", "of": {"defect": "In vacancy"}, "method": {"name": "HSE06 supercell at one k-point, with the atoms held where r²SCAN left them after a search in PBEsol, and corrected for its size", "program": "VASP 6.6.1, with our DFT code for the band gap and the permittivities, and pydefect 0.10.1 for the correction", "known_error": "This sort of defect wasn't checked systematically, but donors' levels deeper than 0.1 eV were 0.3 eV from measured ones on average, and anion vacancies' 0.5 eV; it binds localised holes less deeply than our study in r²SCAN, by up to 2 eV in the widest gaps."}, "notes": ["Charges from +3 to −3 were calculated, in a supercell of 90 atoms whose images lie 9.8 Å apart. There, at one mean-value k-point, away from Γ, VASP relaxed 30 defect structures with PBEsol, and then, with r²SCAN, the best at each charge that the defect held. A relaxation stops, often at its first step in the second functional, once it is predicted to gain under 4 meV more in the first or 8 meV in the second, and that gain is counted. One that runs out of steps may have up to 50 meV left. The size correction (after Kumagai and Oba) uses a static permittivity of 8.9 to 11.7 by axis.", "At a charge of −1 or above, the vacancy's holes can bond the anions around it in many ways. So further starting structures brought those anions together, or moved one towards the empty site. The most promising new structures, if any, were also relaxed in r²SCAN, and count where it finds them clearly lower. A still lower one isn't ruled out.", "Each charge's spin was chosen at a k-point that splits degenerate levels, and in PBEsol unless another came close there, so a higher one may be the true one. Only the nearest neighbours are listed, so longer bonds may be left out.", "The remaining notes are on the crystal's structure and ground state.", "The gap in r²SCAN is typically 20 to 30% too narrow, by our tests."], "caution": "Some of these results are doubtful; see the notes after them.", "structure": {"cell": {"a": 3.251, "c": 11.871}, "sites": [["In", "2a", 0, 0, 0], ["Al", "2c", "1/3", "2/3", 0.25], ["O", "2b", 0, 0, 0.25], ["O", "4f", "1/3", "2/3", 0.0917]], "relaxed_in": "r²SCAN", "starting_structure": "a calculated one from the Materials Project"}, "values": {"host_band_gap_eV": 4.05, "stable_charges": null, "transition_levels": [{"charges": "+1/0", "above_valence_band_eV": null, "below_conduction_band_eV": null}, {"charges": "0/-2", "above_valence_band_eV": null, "below_conduction_band_eV": null}, {"charges": "-2/-3", "above_valence_band_eV": 1.76, "below_conduction_band_eV": 2.3}]}, "ground_state": {"method": "r²SCAN", "program": "our DFT code", "energy_above_hull_meV_per_atom": 32, "magnetic_order": "none"}, "notes_on_the_results": {"notes": ["VASP then ran HSE06 on five of the defect's structures and on the perfect cell, with the atoms held. Those are the states that were stable in r²SCAN or might become so, and the hybrid hasn't tested any other charge. The valence-band top is the perfect cell's highest level, moved by r²SCAN's step from its k-point to the true top, and the gap of 4.1 eV is HSE06's by our DFT code.", "As the Fermi level rises through the gap, the defect's charge seems to go from +1 to 0, then −2, then −3. (+1/0) isn't settled, and came out 1.19 eV above the valence-band top and 2.86 eV below the conduction-band bottom. (0/−2) isn't settled: at a charge of −1, a further hole may well be held like the one before it, but this method can't show by how much. Whatever that state's energy, the charges 0 and −2 cross 1.31 eV above the valence-band top and 2.75 eV below the conduction-band bottom. The charge of 0 may not be stable at all, since the state at a charge of −1 may lie lower. (−2/−3) lies 1.76 eV above the valence-band top and 2.30 eV below the conduction-band bottom.", "Counting from the valence-band top, the study from r²SCAN's energies, in the same gap, has (+1/−2) unsettled at 1.21 eV; (−2/−3) at 2.31 eV. That study's energy at a charge of −2 isn't plain r²SCAN's, whose self-interaction tends to spread a carrier. The trapped hole's energy is taken from its orbital, as calculated in the same structure without that carrier. Not all of that study's levels are settled.", "At a charge of −3, its 6 nearest O (at first 2.17 Å away) move about 0.2 Å outwards. At a charge of −2, with one unpaired electron and 79% of the atoms' spin on one O, its 6 nearest O (at first 2.17 Å away) move about 0.15 Å outwards. At a charge of 0, with one unpaired electron and 76% of the atoms' spin on one O, one O atom nearby moves 1.9 Å, into the empty site, and then has 1 O at 1.42 Å. At a charge of +1, with two unpaired electrons and 55% of the atoms' spin on one O, one O atom nearby moves 2.3 Å, into the empty site, and then has 1 O at 1.36 Å.", "At a charge of +1, HSE06 leaves a force of 2.0 eV/Å, net of any in the perfect cell, on an atom, so that state might gain up to some tenths of an eV by relaxing. With self-interaction taken out, the study in r²SCAN traps a hole 2.31 eV from the valence-band top, at a charge of −2. Methods can differ by half an eV or more on such a carrier, even on one structure.", "The study in r²SCAN has these doubts, which the hybrid hasn't tested. With the Fermi level at the valence-band top, Al on In's site and a distant vacancy of Al together cost 1.4 eV less, so there this vacancy may turn into such a pair.", "HSE06 often makes so wide a gap too narrow, by a few tenths of an eV or, in the widest, by over 2 eV, so levels may lie further from one edge or both than is given, and one just inside the true gap may be missed.", "The remaining notes are on the crystal's structure and ground state.", "An estimate puts this formula's other structure higher. It rests on a stored DFT result in our DFT code's r²SCAN+rVV10, shifted by a fit to the scale of our DFT code's r²SCAN. Only the shift depends on a structure that a learned potential relaxed."]}, "run_times": {"this_property": ["Our DFT code, r²SCAN single point (10 atoms, 98 k-points): 3 s on 4 vCPUs (AMD EPYC 9R45).", "Our DFT code, HSE06 single point with band energies (10 atoms, 72 k-points, bands at 1 k-point): 7 s on 16 vCPUs (AMD EPYC).", "Our DFT code, r²SCAN single point with band energies (10 atoms, 243 k-points, bands at 4 k-points): 6 s on 4 vCPUs (AMD EPYC 7R13).", "Our DFT code, r²SCAN DFPT Γ-point phonons, permittivity and Born charges with their ground state (10 atoms, 98 k-points, further k-points of its own for the field's response): 20 s on 4 vCPUs (AMD EPYC 9R45).", "pydefect, finite-size charge corrections, 47 runs: 1 to 4 s each on 4 vCPUs, summing to 1.8 min.", "Its runs, timed or not, include those on the perfect crystal, and the semilocal search for the defect's structures."]}}